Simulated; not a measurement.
{"step": "Si2Cl6* → 2 SiCl3*", "covered_by": "I*, 8 in the cell, or 5.2 a nm²", "face": "NbSi₂(10-12)", "about": "Part of a network of reactions for the thermal atomic layer deposition of NbSi2 on itself. The slab was cut from the crystal at rev-vdW-DF2's lattice (a = 4.810, c = 6.607 Å), and is 7.6 Å thick, with its lowest 52% of atoms held and Si outermost. In rev-vdW-DF2 it had the lowest surface energy, by only 1 to 3%, of 24 endings of 6 low-index faces that aren't polar, each in its smallest cell, at chemical potentials midway between those of the film's equilibria with its two neighbouring solids. In rev-vdW-DF2's tests of this slab with Cl, CO and an adatom, a finer k-mesh than the energies' moved an energy of adsorption by up to 0.006 eV (0.5%), a wider cell (where the site was the same) by 0.01 eV (1.0%), and more held layers by 0.03 eV (2.5%), where the percentages are of those energies' mean size.", "method": "Plane-wave PAW DFT in our DFT code. rev-vdW-DF2 made the structures and vibrations, from starts that learned potentials proposed, and r²SCAN+rVV10, optB88-vdW and RPBE are single points on those structures. optB88-vdW is close kin to rev-vdW-DF2, so their agreement shows little. RPBE has no dispersion, so it binds large fragments too weakly, to the slab and to each other. A star marks what is adsorbed. Energies are electronic, with no zero-point energy unless they say so. PET-MAD ran with D3 dispersion. The slab is Nb27Si60, with its lowest 45 atoms held, in a cell of 1.53 nm² by 27.5 Å, with a dipole correction. Its k-mesh is 2×2 shifted for structures and 3×3 shifted for energies, which are extrapolated from a Gaussian smearing of 0.2 eV. Each energy had a search for lower electronic states. rev-vdW-DF2's also tested for a magnet, and the other methods have spin only where it found one. In a bond or a structure the slab's atoms are marked (s) and the layer's (l), and z is from the slab's highest atom under the layer alone. Atoms count as bonded within 1.22 times the sum of their covalent radii plus 0.1 Å, and hollows of different stacking aren't told apart. Wavenumbers are with the slab held still, so by the reduced mass the stretch of a bond to one of its atoms is too low, by up to about half where that atom is much the lighter. The layer is held still too, so the stretch of a heavy atom's bond to one of its light atoms can be several times too low. The layer's copies are spectators, and whatever the equation names is added to them. Every structure has that same count, which stay whole on the slab but are arranged anew, and its energy is taken against the layer alone, as its own search arranged it, which needn't be the lowest way. What is added can squeeze the spectators into the rest of a small cell, which can cost more than on a wide face at this coverage. Only a metal atom that is added, bare or in a complex, may bond to spectators, and not if one of its ligands is their like. Any other bond to one counts as another species, and so as another step. Whether such a layer would form, or last at a process's temperature, isn't tested here. Each reactant and product is at its lowest found, in a cell of its own with the whole layer. But Si2Cl6* was sought by landing the free molecule, so a lower form may lie behind a barrier. A path may pass through such a form, and the values still count from the given one.", "the_layer_alone_in_rev-vdW-DF2": {"copies_by_their_bonds": {"I to 1 Nb and 1 Si": 6, "I to 1 Si": 2}}, "search": "The learned potential PET-MAD began 18 scans and 40 guesses with the bonds half made, tried tops in 80 further arrangements of the spectators, and refined the lowest. DFT tried 1 of its lowest paths, and a lower one may exist. Moves between sites, of the spectators too, are taken to be faster than the step.", "known_errors": ["Against 15 barriers of small molecules on Ru, Rh, Ir and NiAl, derived from measurements (three are those of functionals that match molecular beams, one of them RPBE), the mean absolute error was 0.41 eV (46% of the mean size) in rev-vdW-DF2, 0.50 (55%) in r²SCAN+rVV10, 0.35 (39%) in optB88-vdW and 0.16 (18%) in RPBE. On average rev-vdW-DF2 put the 7 from the gas 0.56 eV (77%) too low, the 5 splittings on the surface 0.29 eV (31%) too low and the 3 recombinations 0.28 eV (22%) too high. In rev-vdW-DF2, 29 differences between them of over 0.2 eV (0.87 on average) were 58% off, and 86% had the right sign. So rev-vdW-DF2 missed our pass mark (0.2 eV and 25%, with differences under 50% off and 85% right in sign). RPBE met it. Trends between faces are barely tested. No measured case had a halogen, a precursor or a large ligand, or was on Mo or a silicide.", "That check is of clean faces. Among spectators only two values were checked, water's binding among O on Ru and CO's barrier to burning among O on Rh (with 0.44 of a layer, against the measured 0.5), and the mean absolute error was 0.18 eV (20% of the mean size) in rev-vdW-DF2, 0.33 (37%) in r²SCAN+rVV10, 0.18 (21%) in optB88-vdW and 0.27 (30%) in RPBE. These are too few for a pass.", "A lower arrangement may exist. A fragment that is no step's reactant has seldom had such a start.", "Of 161 random states and tops on covered faces, a search twice as long from another seed found one lower by over 0.1 eV for 29 (18%), by 1.12 eV at most, and only a higher one for 25. It found one for 1 of the 2 that had none.", "In 14 random cases with no spin in the narrower cells, VASP's r²SCAN+rVV10 gave the saddles' heights over their two ends within 0.008 eV of this program's on average (1.0% of their mean size), and 0.04 eV at worst."], "outcome": "On the lowest proposed path DFT couldn't converge this step's saddle, so the barrier is only an estimate, which may be too high or too low. The top is no stationary point: DFT relaxed it with its reacting coordinates held where PET-MAD's path was highest, and with springs on any other bond within the adsorbate that was about to part. Its distances from the slab were held too, as a first relaxation slid away from that point or was otherwise unsound. ", "in_rev-vdW-DF2": {"apart": {"Si2Cl6*": "no bond to the slab"}, "at_the_top": {"bonds_to_the_slab_Å": {"Si5–Si(s)": [2.38]}, "own_bonds_Å": {"Cl1–Si2": 2.07, "Si2–Cl3": 2.07, "Si2–Cl4": 2.07, "Si5–Cl6": 2.06, "Si5–Cl7": 2.07, "Si5–Cl8": 2.06}, "bader_charge_e": -0.27, "bader_charges_e": {"Cl1": -0.71, "Si2": 2.1, "Cl3": -0.71, "Cl4": -0.71, "Si5": 1.96, "Cl6": -0.74, "Cl7": -0.74, "Cl8": -0.73}, "work_function_eV": {"the_layer_alone": 4.75, "with_it": 5.21}, "moment_of_the_cell_μB": 0.98, "wavenumbers_cm-1": "20i 8 9 30 61 66 76 86 98 111 118 129 153 160 162 168 204 236 416 430 521 528 547 557", "to_the_nearest_spectators_Å": ["Cl6–I(l) 3.34", "Cl8–I(l) 3.53", "Cl8–I(l) 3.56"], "structure_Å": "Cl1 0.00 0.00 5.85; Si2 -1.82 -0.84 5.35; Cl3 -1.92 -2.74 6.16; Cl4 -3.33 0.31 6.18; Si5 -2.14 -0.95 2.32; Cl6 -0.53 -2.14 2.79; Cl7 -1.86 1.03 2.87; Cl8 -3.83 -1.87 3.05; Si(s) -2.38 -0.82 -0.05; I(l) 2.48 -1.75 1.38; I(l) -5.27 1.08 1.75; I(l) -5.07 -5.13 2.37"}}, "notes": ["The clean face's top is no saddle.", "The two faces' tops are bound in unlike ways, so their difference includes a change of path.", "In RPBE the reactant lies above the free molecule at this structure, so barriers and rates from that state mean little there."], "run_times": ["a search for a fragment's layers with the learned potential PET-MAD (103 atoms): 1,825 s on 16 vCPUs (AMD EPYC).", "anneals by molecular dynamics, and relaxations with a learned potential, and not DFT (95 atoms): 102 s on one shared H100.", "relaxations with a learned potential, and not DFT (95 atoms): 1 s on one shared H100.", "rev-vdW-DF2 relaxation of a slab in our DFT code, 5 runs (95 atoms): 98 to 130 s each on 16 vCPUs (AMD EPYC, Intel Xeon).", "rev-vdW-DF2 single point on a slab in our DFT code, with a search for lower electronic states, 4 runs (95 to 103 atoms): 45 to 472 s each on 16 vCPUs (AMD EPYC).", "a search for a fragment's poses with the learned potential PET-MAD (95 atoms): 624 s on 16 vCPUs (AMD EPYC).", "a search for a step's saddles with the learned potential PET-MAD, 2 runs (95 to 103 atoms): 2,395 to 5,091 s each on 16 vCPUs (AMD EPYC, Intel Xeon).", "a search for a fragment's poses among spectators with the learned potential PET-MAD (103 atoms): 489 s on 16 vCPUs (AMD EPYC).", "rev-vdW-DF2 search for a saddle and its ends in our DFT code, with the learned potential PET-MAD choosing the steps, 2 runs (103 atoms): 1,543 to 15,354 s each on 16 vCPUs (AMD EPYC, Intel Xeon).", "r²SCAN+rVV10 single point on a slab in our DFT code, with a search for lower electronic states (95 atoms): 211 s on 16 vCPUs (AMD EPYC).", "optB88-vdW single point on a slab in our DFT code, with a search for lower electronic states (95 atoms): 77 s on 16 vCPUs (AMD EPYC).", "RPBE single point on a slab in our DFT code, with a search for lower electronic states (95 atoms): 89 s on 16 vCPUs (Intel Xeon).", "rev-vdW-DF2 relaxation of a held top in our DFT code, with the learned potential PET-MAD choosing the steps, 2 runs (103 atoms): 386 to 418 s each on 16 vCPUs (Intel Xeon).", "r²SCAN+rVV10 single point on a slab in our DFT code, with a search for lower electronic states, 2 runs (103 atoms): 212 to 343 s each on 32 vCPUs (AMD EPYC, Intel Xeon).", "optB88-vdW single point on a slab in our DFT code, with a search for lower electronic states, 2 runs (103 atoms): 241 to 258 s each on 32 vCPUs (Intel Xeon).", "RPBE single point on a slab in our DFT code, with a search for lower electronic states, 2 runs (103 atoms): 337 to 396 s each on 32 vCPUs (Intel Xeon).", "rev-vdW-DF2 force constants of an adsorbate by finite differences in our DFT code, 4 runs (103 atoms): 746 to 1,108 s each on 16 vCPUs (AMD EPYC, Intel Xeon).", "rev-vdW-DF2 single point on a slab in our DFT code, with a search for lower electronic states (103 atoms): 192 s on 32 vCPUs (AMD EPYC)."]}